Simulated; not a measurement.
{"series": "Capture at the (+2/+1) level of Zn_Al in α-Al₂O₃, alone and with a neighbouring defect", "what_changes": "the neighbour", "about": "These values are gathered from the members' own records, and the series may have further members that aren't given here. A pair of members is compared in the methods that have both. The methods disagree on it if two put it in opposite orders, each by more than any stated margin, and it's otherwise too close to tell if one is within that margin. Signs are counted likewise. A percentage is null where the mean size is within the margin. Agreement between methods doesn't show that they're right.", "quantities": [{"quantity": "the level above the valence band, in eV", "methods_and_checks": ["DFT, in supercells of 120 to 224 sites, with the screened hybrid HSE06, r²SCAN with 1/ε∞ of exact exchange (DD-r²SCAN), the middle-range hybrid HISS and plain r²SCAN. Each has its own band edges and its own curves, along the line between the two charges' minima. A small v is a vacancy. HSE06's levels passed their lab check, missing 55 measured ones, mostly in Si, Ge and GaN, by 0.13 eV on average (10% of the gap), while HISS's and r²SCAN's failed it. HSE06's differences within a host missed by 0.14 eV, nearly their own mean size, its only three in oxides were about 0.4 eV too shallow, and no gate oxide or silicon nitride was checked."], "members": [{"member": "Zn_Al–v_Al", "note": "Its own record has further notes. It's outside the gap in r²SCAN. The search for starts, in HSE06 or r²SCAN, met a state well under its own lowest Zn_Al–v_Al(+2), at this charge or another, in which the host had rearranged further or another defect had formed. That state wasn't taken as a start. The search for starts, in HSE06 or r²SCAN, met a state well under its own lowest Zn_Al–v_Al(+1), at this charge or another, in which the host had rearranged further or another defect had formed. That state wasn't taken as a start."}, {"member": "Zn_Al–v_O", "note": "It's outside the gap in r²SCAN.", "DD-r²SCAN": 1.09, "HISS": 0.48, "r²SCAN": -0.03}, {"member": "Zn_Al–H_i", "note": "Its own record has further notes. In Zn_Al–H_i(+2), Zn has left its site. It's outside the gap in r²SCAN.", "HSE06": 0.39, "DD-r²SCAN": 1.5, "HISS": 0.92}, {"member": "C_Al–Zn_Al", "note": "Its own record has further notes. It's outside the gap in r²SCAN.", "HSE06": 0.57, "DD-r²SCAN": 1.64, "HISS": 1.08, "r²SCAN": -0.03}, {"member": "C_O–Zn_Al", "note": "Its own record has further notes. In C_O–Zn_Al(+2), C has left its site. In C_O–Zn_Al(+1), C has left its site.", "HSE06": 3.02, "DD-r²SCAN": 4.19, "HISS": 3.7, "r²SCAN": 2.24}, {"member": "Si_Al–Zn_Al", "note": "Its own record has further notes. It's outside the gap in r²SCAN.", "HSE06": 0.26, "DD-r²SCAN": 1.16, "HISS": 0.63}, {"member": "Cl_O–Zn_Al", "note": "Its own record has further notes. In Cl_O–Zn_Al(+2), Zn has left its site. It's outside the gap in r²SCAN. The search for starts, in HSE06 or r²SCAN, met a state well under its own lowest Cl_O–Zn_Al(+2), at this charge or another, in which the host had rearranged further or another defect had formed. That state wasn't taken as a start.", "HSE06": 0.55, "DD-r²SCAN": 1.61, "HISS": 1.04}, {"member": "Ca_Al–Zn_Al", "note": "Its own record has further notes. It's outside the gap in r²SCAN. The search for starts, in HSE06 or r²SCAN, met a state well under its own lowest Ca_Al–Zn_Al(+2), at this charge or another, in which the host had rearranged further or another defect had formed. That state wasn't taken as a start. The search for starts, in HSE06 or r²SCAN, met a state well under its own lowest Ca_Al–Zn_Al(+1), at this charge or another, in which the host had rearranged further or another defect had formed. That state wasn't taken as a start.", "HSE06": 0.28, "DD-r²SCAN": 1.22, "HISS": 0.68, "r²SCAN": -0.18}, {"member": "Zn_Al–Cu_i", "note": "Its own record has further notes.", "HSE06": 1.19, "DD-r²SCAN": 2.05, "HISS": 1.5, "r²SCAN": 0.9}, {"member": "Zn_Al–Zn_Al", "note": "Its own record has further notes. It's outside the gap in r²SCAN.", "HSE06": 0.24, "DD-r²SCAN": 1.12, "HISS": 0.59, "r²SCAN": -0.23}, {"member": "Ge_Al–Zn_Al", "note": "Its own record has further notes. It's outside the gap in r²SCAN.", "HISS": 0.37, "r²SCAN": -0.21}, {"member": "Y_Al–Zn_Al", "note": "Its own record has further notes. It's outside the gap in r²SCAN.", "DD-r²SCAN": 1.15, "HISS": 0.6}, {"member": "La_Al–Zn_Al", "note": "Its own record has further notes. It's outside the gap in r²SCAN. The search for starts, in HSE06 or r²SCAN, met a state well under its own lowest La_Al–Zn_Al(+2), at this charge or another, in which the host had rearranged further or another defect had formed. That state wasn't taken as a start. The search for starts, in HSE06 or r²SCAN, met a state well under its own lowest La_Al–Zn_Al(+1), at this charge or another, in which the host had rearranged further or another defect had formed. That state wasn't taken as a start.", "HSE06": 0.41, "DD-r²SCAN": 1.5, "HISS": 0.96}]}, {"quantity": "the mean of the two charges' relaxation energies, in eV", "methods_and_checks": ["DFT, in supercells of 120 to 224 sites, with the screened hybrid HSE06, r²SCAN with 1/ε∞ of exact exchange (DD-r²SCAN), the middle-range hybrid HISS and plain r²SCAN. Each has its own band edges and its own curves, along the line between the two charges' minima. A small v is a vacancy. These missed their lab check: 20 in HSE06, mostly in GaN, were too large by 0.17 eV on average (53% of their mean), as an offset and not a factor, though changes within a host were good to 28%."], "members": [{"member": "Zn_Al–v_Al", "note": "Its own record has further notes."}, {"member": "Zn_Al–v_O", "note": "r²SCAN's rests on an extended curve.", "HSE06": 0.83, "DD-r²SCAN": 1.31, "HISS": 0.94, "r²SCAN": 0.72}, {"member": "Zn_Al–H_i", "note": "Its own record has further notes. In Zn_Al–H_i(+2), Zn has left its site. HSE06's and HISS's rest on an extended curve.", "HSE06": 1.32, "DD-r²SCAN": 1.71, "HISS": 1.71}, {"member": "C_Al–Zn_Al", "note": "Its own record has further notes. HSE06's, HISS's and r²SCAN's rest on an extended curve.", "HSE06": 1.4, "DD-r²SCAN": 1.66, "HISS": 1.68, "r²SCAN": 0.77}, {"member": "C_O–Zn_Al", "note": "Its own record has further notes. In C_O–Zn_Al(+2), C has left its site. In C_O–Zn_Al(+1), C has left its site.", "HSE06": 1.61, "DD-r²SCAN": 1.74, "HISS": 1.73, "r²SCAN": 1.57}, {"member": "Si_Al–Zn_Al", "note": "Its own record has further notes. r²SCAN's rests on an extended curve.", "HSE06": 0.79, "DD-r²SCAN": 1.4, "HISS": 1.36, "r²SCAN": 0.61}, {"member": "Cl_O–Zn_Al", "note": "Its own record has further notes. In Cl_O–Zn_Al(+2), Zn has left its site. HSE06's and r²SCAN's rest on an extended curve.", "HSE06": 1.35, "DD-r²SCAN": 1.65, "HISS": 1.62, "r²SCAN": 0.88}, {"member": "Ca_Al–Zn_Al", "note": "Its own record has further notes. HSE06's, DD-r²SCAN's, HISS's and r²SCAN's rest on an extended curve.", "HSE06": 1.49, "DD-r²SCAN": 1.68, "HISS": 1.68, "r²SCAN": 0.81}, {"member": "Zn_Al–Cu_i", "note": "Its own record has further notes.", "HSE06": 1.17, "DD-r²SCAN": 1.3, "HISS": 1.27, "r²SCAN": 1.03}, {"member": "Zn_Al–Zn_Al", "note": "Its own record has further notes. r²SCAN's rests on an extended curve.", "HSE06": 0.74, "DD-r²SCAN": 1.2, "HISS": 1.15, "r²SCAN": 0.49}, {"member": "Ge_Al–Zn_Al", "note": "Its own record has further notes. r²SCAN's rests on an extended curve.", "HSE06": 0.8, "DD-r²SCAN": 1.25, "HISS": 1.16, "r²SCAN": 0.59}, {"member": "Y_Al–Zn_Al", "note": "Its own record has further notes. HISS's rests on an extended curve.", "DD-r²SCAN": 1.7, "HISS": 1.76}, {"member": "La_Al–Zn_Al", "note": "Its own record has further notes.", "HSE06": 1.2, "DD-r²SCAN": 1.56}]}, {"quantity": "the classical barrier to capturing a hole, in eV, where the level is in the gap and the curves give one under 2.5", "methods_and_checks": ["DFT, in supercells of 120 to 224 sites, with the screened hybrid HSE06, r²SCAN with 1/ε∞ of exact exchange (DD-r²SCAN), the middle-range hybrid HISS and plain r²SCAN. Each has its own band edges and its own curves, along the line between the two charges' minima. A small v is a vacancy. These missed their lab check: half of 16 in HSE06 were 0.12 to 2.3 eV where the measured activation energy is under 0.09, so a high one doesn't show that the real capture is slow."], "members": [{"member": "Zn_Al–v_Al", "note": "Its own record has further notes. HSE06's and HISS's rest on an extended curve.", "DD-r²SCAN": 0.0}, {"member": "Zn_Al–v_O", "note": "In DD-r²SCAN the carrier moves to other atoms on the way to the valence band, and the curves follow it.", "DD-r²SCAN": 0.0, "HISS": 0.05}, {"member": "Zn_Al–H_i", "note": "Its own record has further notes. In Zn_Al–H_i(+2), Zn has left its site. DD-r²SCAN's rests on an extended curve.", "DD-r²SCAN": 0.02}, {"member": "C_Al–Zn_Al", "note": "Its own record has further notes. HSE06's and HISS's rest on an extended curve.", "DD-r²SCAN": 0.0, "HISS": 0.05}, {"member": "C_O–Zn_Al", "note": "Its own record has further notes. In C_O–Zn_Al(+2), C has left its site. In C_O–Zn_Al(+1), C has left its site.", "HSE06": 0.35, "DD-r²SCAN": 0.93, "HISS": 0.6, "r²SCAN": 0.09}, {"member": "Si_Al–Zn_Al", "note": "Its own record has further notes. In DD-r²SCAN the carrier moves to other atoms on the way to the valence band, and the curves follow it.", "HSE06": 0.09, "DD-r²SCAN": 0.0, "HISS": 0.09}, {"member": "Cl_O–Zn_Al", "note": "Its own record has further notes. In Cl_O–Zn_Al(+2), Zn has left its site.", "DD-r²SCAN": 0.0, "HISS": 0.05}, {"member": "Ca_Al–Zn_Al", "note": "Its own record has further notes. HSE06's and DD-r²SCAN's rest on an extended curve.", "DD-r²SCAN": 0.02}, {"member": "Zn_Al–Cu_i", "note": "Its own record has further notes.", "HSE06": 0.0, "HISS": 0.02, "r²SCAN": 0.0}, {"member": "Zn_Al–Zn_Al", "note": "Its own record has further notes. HISS's rests on an extended curve. In DD-r²SCAN the carrier moves to other atoms on the way to the valence band, and the curves follow it.", "HSE06": 0.08, "DD-r²SCAN": 0.0, "HISS": 0.09}, {"member": "Ge_Al–Zn_Al", "note": "Its own record has further notes. DD-r²SCAN's rests on an extended curve.", "DD-r²SCAN": 0.01}, {"member": "Y_Al–Zn_Al", "note": "Its own record has further notes. DD-r²SCAN's rests on an extended curve.", "DD-r²SCAN": 0.05}, {"member": "La_Al–Zn_Al", "note": "Its own record has further notes. DD-r²SCAN's and HISS's rest on an extended curve.", "DD-r²SCAN": 0.0, "HISS": 0.05}]}]}